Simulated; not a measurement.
{"formula": "MgCoTeO6", "space_group": "P312", "property": "Bader charges", "method": {"name": "r²SCAN+U (U = 2.3 eV on Co), with Bader's analysis of the density", "program": "our DFT code", "known_error": "In our tests on over 100 crystals, our DFT code's and VASP's mean charges of an element differed by 0.01 e in the median, and by about 0.3 e at most, in perchlorates, where our DFT code's match a calculation with all the electrons."}, "notes": ["A Bader charge is not an oxidation state: in a salt it's usually smaller, and in an alloy it also counts how the atoms share the space.", "Our own script averages the atoms' charges, and gives any maximum of the density on a bond between two like atoms of a non-metal or metalloid to those atoms.", "The values leave out spin–orbit coupling.", "The remaining notes are on the crystal's structure and ground state.", "In our tests on oxides, the gap in r²SCAN with a U missed measured ones by 0.5 eV on average, and was about as often too wide as too narrow.", "r²SCAN+U can choose the wrong magnetic order, or give one to a crystal that really has none."], "values": {"mean_charges_e": {"Mg": 1.79, "Co": 1.71, "Te": 3.44, "O": -1.16}, "mean_basin_volumes_Å3": {"Mg": 5.0, "Co": 6.6, "Te": 8.4, "O": 12.5}}, "structure": {"cell": {"a": 4.928, "c": 4.519}, "sites": [["Mg", "1a", 0, 0, 0], ["Co", "1d", "1/3", "2/3", 0.5], ["Te", "1f", "2/3", "1/3", 0.5], ["O", "6l", 0.0077, 0.3581, 0.7282]], "relaxed_in": "r²SCAN+U (U = 2.3 eV on Co)", "starting_structure": "a guess, made by putting other elements into a structure that a learned potential had relaxed, and scaling its cell"}, "ground_state": {"method": "r²SCAN+U", "program": "our DFT code", "energy_above_hull_meV_per_atom": 48, "magnetic_order": "antiferromagnetic"}, "run_times": {"this_property": ["Our DFT code, r²SCAN+U single point with Bader charges (18 atoms, 256 k-points, spin-polarised): 45 s on 16 vCPUs (AMD EPYC)."]}}